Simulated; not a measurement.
{"fragment": "W(CH3C(CH2)(CH3)N)", "formula": "WC4H8N", "face": "W(110)", "about": "Part of a network of reactions for the thermal atomic layer deposition of W on itself. The slab was cut from the crystal at rev-vdW-DF2's lattice (a = 3.172 Å), and is 6.7 Å thick, with its lowest 50% of atoms held. In rev-vdW-DF2's tests of this slab with Cl, CO and an adatom, a finer k-mesh than the energies' moved an energy of adsorption by up to 0.04 eV (2.1%), a wider cell (where the site was the same) by 0.010 eV (0.5%), and more held layers by 0.02 eV (0.8%), where the percentages are of those energies' mean size.", "method": "Plane-wave PAW DFT. rev-vdW-DF2 made the structures and vibrations, from starts that learned potentials proposed, and r²SCAN+rVV10, optB88-vdW and RPBE are single points on those structures. optB88-vdW is close kin to rev-vdW-DF2, so their agreement shows little, and RPBE has no dispersion, so it binds large fragments too weakly. A star marks what is adsorbed. Each fragment is alone in its cell on a clean face, where a film that grows is crowded and rough. Energies are electronic, with no zero-point energy unless they say so. The slab is W64, with its lowest 32 atoms held, in a cell of 1.14 nm² by 25 Å, with a dipole correction. Its k-mesh is 3×3 for structures and 3×3 for energies, which are extrapolated from a Gaussian smearing of 0.2 eV. Each energy had a search for lower electronic states. rev-vdW-DF2's also tested for a magnet, and the other methods have spin only where it found one. Free molecules and solids were relaxed in rev-vdW-DF2 too, in cells and meshes of their own, and each method has one cutoff for them and the slab. Atoms count as bonded within 1.22 times the sum of their covalent radii plus 0.1 Å, and hollows of different stacking aren't told apart. Wavenumbers are with the slab held still, so by the reduced mass the stretch of a bond to one of its atoms is too low, by up to about half where that atom is much the lighter.", "search": "The learned potential PET-MAD relaxed 112 starts, which were made by docking it at random sites. It then tried 96 changes to the lowest. Another learned potential relaxed 144 more starts. DFT relaxed 4 of the proposed structures.", "known_errors": ["Against 9 binding energies of H, O and small molecules on Ru, Rh and Ir, derived from measurements, the mean absolute error was 0.33 eV (29% of the mean size) in rev-vdW-DF2, 0.49 (43%) in r²SCAN+rVV10, 0.33 (29%) in optB88-vdW and 0.29 (25%) in RPBE. In rev-vdW-DF2, all of them were too strong. RPBE's error is mostly that of NH₃ and two alkanes, which it binds too weakly or not at all. In rev-vdW-DF2, 7 differences between them of over 0.2 eV (0.61 on average) were 25% off, and 100% had the right sign. So rev-vdW-DF2 missed our pass mark (0.2 eV and 25%, with differences under 50% off and 85% right in sign). Trends between faces are barely tested. No measured case had a halogen, a precursor or a large ligand, or was on Mo or a compound.", "In all 26 whole reactions that were checked against tabulated enthalpies (of metal halides, carbonyls and RuO₄), all four methods put the way from the gaseous precursor to the film too far uphill, by a mean 1.6 to 1.9 eV a molecule (47% to 57% of the mean size). Their spread doesn't show this error, and how it's shared among the steps is unknown.", "A random 75 early fragments were searched again, about three times as hard and from another seed. In rev-vdW-DF2 that found a state over 0.1 eV lower (3% of a mean formation energy) in 6 of them, by at most 0.8 eV. The larger ones among them had had about 50 to 65 starts on PET-MAD, where later ones have 112."], "first_starts_that_became_something_else_on_PET-MAD": {"W(cyclo[C(CH3)2CH2N])*": 10, "W(CH3C(CH)(CH3)N)* + H*": 6, "W(CH3C(C)(CH3)N)* + 2 H*": 1}, "formation_energy_eV": {"reaction": "W(solid) + 4 CH4(g) + NH3(g) → W(CH3C(CH2)(CH3)N)* + 5.5 H2(g)", "rev-vdW-DF2": 2.54, "r²SCAN+rVV10": 2.83, "optB88-vdW": 2.43, "RPBE": 4.37, "range": "1.94 eV, 64% of their mean size (0.40 eV without RPBE)", "signs": "agree"}, "in_rev-vdW-DF2": {"bonded": "W to 4 W; N to 3 W", "bonds_to_the_slab_Å": {"W1–W(s)": [2.49, 2.52, 2.81, 2.89], "N14–W(s)": [2.08, 2.11, 2.13]}, "own_bonds_Å": {"W1–C2": 2.15, "C2–C5": 1.54, "C5–C6": 1.53, "C5–C10": 1.53, "C5–N14": 1.51}, "bader_charge_e": -1.09, "bader_charges_e": {"W1": 0.23, "C2": -0.35, "C5": 0.33, "C6": 0.01, "C10": 0.01, "N14": -1.26}, "work_function_eV": {"clean": 5.02, "with_it": 4.35}, "d_band_centre_of_the_bonded_atoms_when_clean_eV": 0.0, "largest_move_of_a_slab_atom_Å": 0.13, "wavenumbers_cm-1": "39 65 89 118 164 188 225 237 273 282 328 345 394 474 512 547 561 791 860 902 920 971 1005 1023 1115 1165 1203 1337 1343 1361 1414 1421 1435 1437 2764 2903 2911 2915 2977 2981 3001 3008", "poses_and_their_eV_above_it_on_the_structures_mesh": [["W to 4 W; N to 3 W", 0.0], ["W to 4 W; N to 3 W", 0.04], ["W to 4 W; C to 2 W; H to 1 W; N to 2 W", 0.13], ["W to 4 W; C to 2 W; H to 1 W; N to 1 W", 0.46]], "structure_Å": "W1 0.00 0.00 1.91; C2 -1.77 -0.27 3.10; H3 -1.84 -1.36 3.31; H4 -1.34 0.20 4.03; C5 -3.16 0.34 2.82; C6 -3.24 1.76 3.39; H7 -3.15 1.74 4.49; H8 -2.43 2.39 2.99; H9 -4.20 2.23 3.12; C10 -4.27 -0.52 3.44; H11 -4.24 -1.55 3.04; H12 -4.14 -0.58 4.53; H13 -5.26 -0.09 3.23; N14 -3.37 0.40 1.33; W(s) 0.87 1.40 0.00; W(s) 1.74 -1.26 0.10; W(s) -1.86 1.30 0.12; W(s) -0.95 -1.31 0.02; W(s) -4.69 1.37 0.06; W(s) -3.72 -1.25 0.06"}, "run_times": ["a search for a fragment's poses with the learned potential PET-MAD (78 atoms): 389 s on 16 vCPUs (Intel Xeon).", "relaxations with a learned potential, and not DFT (78 atoms): 28 s on one shared H100.", "rev-vdW-DF2 relaxation of a slab, 5 runs (64 to 78 atoms): 78 to 624 s each on 16 vCPUs (AMD EPYC, Intel Xeon).", "rev-vdW-DF2 single point on a slab, with a search for lower electronic states, 3 runs (64 to 78 atoms): 122 to 322 s each on 16 vCPUs (AMD EPYC, Intel Xeon).", "r²SCAN+rVV10 single point on a slab, with a search for lower electronic states, 2 runs (64 to 78 atoms): 151 to 160 s each on 16 vCPUs (AMD EPYC).", "optB88-vdW single point on a slab, with a search for lower electronic states, 2 runs (64 to 78 atoms): 45 to 74 s each on 16 vCPUs (AMD EPYC, Intel Xeon).", "RPBE single point on a slab, with a search for lower electronic states, 2 runs (64 to 78 atoms): 29 to 171 s each on 16 vCPUs (AMD EPYC, Intel Xeon).", "rev-vdW-DF2 force constants of an adsorbate by finite differences in the DFT code, 3 runs (78 atoms): 828 to 1,029 s each on 16 vCPUs (AMD EPYC)."]}